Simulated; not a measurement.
{"material": "amorphous Ge₄₈Si₁₂Se₄₀", "family": "infrared chalcogenide glasses", "design": {"base": "Ge", "second": "Se", "second_percent": 40, "third": "Si", "third_percent": 12, "fourth": null, "fourth_percent": 0}, "nominal_atomic_percent": {"Ge": 48.0, "Se": 40.0, "Si": 12.0}, "method": "One cell of this glass, which learned potentials quenched from the melt and DFT then relaxed. One cell's values scatter about the glass's. The melts were cooled under a load, which was chosen to bring six trial glasses near their measured densities. So fast a quench leaves more disorder than a real glass has, and the composition may really crystallise or unmix. VASP then calculated the cells in r²SCAN+rVV10 at one k-point, without spin. A learned potential proposes how the ions follow a strain or a field, and directions in which it slides are pinned. That can leave one cell's modulus a fifth too high. The moduli are Voigt's averages, an upper bound. Neighbours are counted within 0.4 Å of the sum of their covalent radii but not across four-membered rings, and their means are over the atoms. The mean bond length averages each kind of bond's median. The formation energy is from the elements' crystals and molecules, with no correction. The electrons' responses are plain r²SCAN's. The spectrum is of independent electrons on a finer mesh, with the empty bands raised by HSE06's shift. Tauc's line is fitted where α is 100,000 to 400,000 per cm. The index is at 1550 nm, from that spectrum alone. The index leaves out the defects' absorption, below the Tauc gap or under 0.25 eV in r²SCAN. A nearly gapless cell's index can be a fifth from the others'.", "check_against_measurements": {"summary": "Against measurements on chalcogenide films and glasses, this method's mean error, and its root-mean-square error in a change, were: density 3% low and 4% (32 cases, and 1 with no value); Young's modulus 14% low and 20% (32 cases); index 7% high and 11% (18 cases); dielectric constant κ 4% high and 24% (8 cases, and 2 with no value); Tauc gap 22% low and 29% (27 cases). Over amorphous materials of all sorts, they were 1% high and 2% for 50 bond lengths, and 1% high and 13% for 53 coordination numbers. Between like materials the Tauc gap did no better than predicting no change. There were too few cases to judge dielectric constant κ. No formation energy or thermal conductivity was compared.", "properties": {"density": {"bar": "met", "least_change_taken_as_resolved": "10%"}, "Young's modulus": {"bar": "missed, with an error in a change of 20%, against a bar of 13% and 44% for predicting no change", "least_change_taken_as_resolved": "22%"}, "refractive index": {"bar": "missed, with an error in a change of 11%, against a bar of 3.5% and 22% for predicting no change", "least_change_taken_as_resolved": "13%"}, "mean bond length": {"bar": "missed, with an error in a change of 2.7% among films, against a bar of 2% and 22% for predicting no change", "least_change_taken_as_resolved": "4%"}, "mean coordination number": {"bar": "missed, with an error in a change of 13% (15% among films), against a bar of 10% and 69% for predicting no change", "least_change_taken_as_resolved": "17%"}}, "failed": {"Tauc gap, between like materials": "an error in a change of 29%, against a bar of 9% and 24% for predicting no change"}}, "atoms_in_the_cell": {"Ge": 48, "Se": 40, "Si": 12}, "density_g_per_cm3": 4.53, "youngs_modulus_gpa": 43.98, "mean_coordination": 3.18, "mean_bond_length_angstrom": 2.43, "formation_energy_ev_per_atom": -0.085, "static_dielectric_constant": 20.192, "refractive_index": 3.977, "tauc_gap_ev": 0.835, "bulk_modulus_gpa": 29.826, "shear_modulus_gpa": 17.533, "electronic_dielectric_constant": 12.326, "hse06_gap_between_levels_at_gamma_ev": 0.851, "failures": [], "structure_from_the_learned_potential": {"cubic_cell_side_angstrom": 13.777, "positions_angstrom": {"Ge": [[1.002, 0.662, 3.251], [2.917, 13.687, 13.549], [0.874, 2.501, 1.609], [3.528, 13.122, 8.877], [9.791, 11.512, 12.44], [6.487, 7.109, 9.178], [8.633, 3.813, 9.577], [4.997, 1.515, 3.388], [6.711, 10.765, 10.462], [11.469, 0.707, 13.647], [2.217, 2.549, 10.531], [7.097, 4.515, 3.111], [3.463, 13.458, 6.289], [1.147, 0.944, 12.063], [10.442, 5.57, 5.959], [0.344, 6.743, 8.864], [8.345, 8.699, 0.65], [8.841, 7.646, 12.206], [2.744, 5.747, 2.355], [6.789, 6.802, 3.88], [8.803, 7.421, 2.68], [8.191, 7.777, 7.461], [8.816, 2.877, 3.895], [5.521, 2.076, 12.079], [4.545, 1.635, 0.597], [7.444, 12.25, 12.309], [2.11, 5.357, 6.211], [6.682, 8.369, 11.264], [3.85, 11.205, 2.71], [13.358, 0.526, 7.87], [9.088, 4.197, 0.084], [1.878, 12.645, 1.782], [5.024, 2.951, 7.926], [13.331, 2.231, 13.363], [6.347, 4.638, 9.198], [11.876, 12.581, 1.483], [9.23, 1.727, 0.258], [4.404, 1.555, 9.887], [2.93, 3.012, 6.52], [7.674, 0.93, 12.271], [9.49, 5.214, 11.613], [6.919, 1.753, 6.921], [13.327, 7.226, 5.179], [9.316, 1.681, 6.116], [2.824, 1.381, 4.639], [13.62, 13.381, 10.522], [9.964, 9.536, 11.04], [10.226, 5.603, 1.797]], "Se": [[10.174, 3.588, 7.617], [5.149, 8.311, 6.076], [10.448, 7.145, 8.304], [13.539, 5.247, 6.827], [1.196, 2.447, 8.274], [5.682, 4.439, 11.495], [11.862, 5.23, 11.069], [0.327, 12.529, 6.339], [3.411, 9.514, 9.27], [7.917, 5.83, 5.957], [3.595, 11.203, 5.269], [10.821, 10.67, 6.742], [2.074, 7.183, 4.687], [1.441, 11.933, 9.517], [0.355, 4.636, 2.682], [2.875, 3.392, 0.604], [5.847, 0.12, 5.526], [12.504, 1.884, 5.922], [0.065, 11.235, 1.182], [0.07, 8.781, 7.202], [10.142, 10.958, 0.958], [1.721, 7.287, 0.656], [5.072, 3.793, 4.137], [11.25, 12.869, 3.794], [8.415, 1.034, 2.373], [12.239, 9.625, 10.206], [7.476, 11.06, 5.317], [1.555, 4.782, 11.26], [11.916, 7.134, 1.078], [2.911, 6.154, 8.396], [8.697, 10.473, 9.192], [5.807, 12.419, 2.081], [10.942, 3.976, 3.454], [4.579, 8.898, 2.426], [10.717, 0.757, 9.867], [6.802, 4.514, 0.723], [10.261, 8.635, 4.16], [7.201, 0.178, 8.784], [3.835, 11.709, 12.544], [4.877, 7.834, 12.718]], "Si": [[9.026, 9.467, 5.893], [5.766, 11.424, 0.018], [5.9, 9.132, 0.524], [4.479, 7.852, 8.197], [13.061, 0.042, 4.749], [11.74, 9.072, 8.073], [13.442, 4.482, 12.557], [13.756, 5.89, 0.686], [5.538, 10.533, 6.481], [8.553, 1.434, 10.154], [11.395, 13.178, 11.625], [4.992, 11.142, 8.782]]}}, "structure_relaxed_by_dft": {"cubic_cell_side_angstrom": 13.679, "positions_angstrom": {"Ge": [[1.018, 0.681, 3.238], [2.845, 13.59, 13.444], [0.865, 2.593, 1.68], [3.299, 12.975, 8.871], [9.722, 11.427, 12.384], [6.407, 6.968, 9.094], [8.547, 3.754, 9.43], [5.14, 1.24, 3.347], [6.644, 10.677, 10.36], [11.37, 0.711, 0.098], [2.009, 2.511, 10.394], [7.112, 4.417, 3.102], [2.58, 13.131, 6.402], [1.039, 0.931, 11.999], [10.374, 5.625, 5.95], [0.317, 6.615, 8.628], [8.244, 8.684, 0.621], [8.717, 7.534, 12.124], [2.905, 5.84, 2.143], [6.64, 6.683, 3.889], [8.647, 7.323, 2.625], [7.869, 7.87, 7.258], [8.98, 2.901, 3.803], [5.376, 1.983, 11.962], [4.512, 1.575, 0.635], [7.363, 12.127, 12.243], [2.229, 5.216, 6.118], [6.574, 8.29, 11.121], [3.699, 11.11, 2.714], [12.595, 0.672, 8.222], [8.943, 4.149, 13.655], [1.759, 12.553, 1.725], [5.069, 2.706, 7.756], [13.194, 2.26, 13.375], [6.235, 4.506, 9.078], [11.703, 12.508, 1.673], [9.077, 1.692, 0.288], [4.191, 1.513, 9.786], [2.854, 2.805, 6.531], [7.55, 0.902, 12.157], [9.366, 5.143, 11.424], [7.113, 1.507, 6.752], [13.659, 7.461, 4.97], [9.827, 1.664, 5.945], [2.921, 1.178, 4.658], [13.451, 13.262, 10.392], [9.902, 9.409, 11.003], [10.089, 5.577, 1.619]], "Se": [[10.225, 3.601, 7.625], [5.547, 8.576, 6.082], [10.507, 7.034, 8.132], [13.498, 5.33, 6.421], [0.853, 2.45, 8.221], [5.572, 4.352, 11.403], [11.776, 5.221, 10.959], [0.143, 12.575, 6.48], [3.409, 9.491, 9.007], [7.822, 5.788, 5.965], [3.425, 10.998, 5.293], [10.856, 10.582, 6.721], [2.516, 7.101, 4.698], [1.485, 11.679, 9.852], [0.48, 4.818, 2.661], [2.847, 3.376, 0.592], [5.584, 13.511, 5.859], [12.352, 2.242, 5.384], [13.614, 11.107, 1.298], [0.264, 8.801, 7.225], [9.998, 10.873, 1.037], [1.688, 7.377, 0.566], [5.128, 3.544, 4.157], [11.114, 12.683, 3.987], [8.219, 1.015, 2.418], [12.18, 9.46, 10.176], [7.671, 11.145, 5.217], [1.568, 4.753, 11.208], [11.759, 7.183, 0.945], [2.952, 6.109, 8.308], [8.677, 10.361, 9.138], [5.761, 12.233, 2.096], [11.057, 3.874, 2.963], [4.517, 8.801, 2.434], [10.862, 1.371, 10.528], [6.677, 4.463, 0.721], [10.267, 8.392, 4.12], [7.649, 0.014, 8.626], [3.765, 11.564, 12.467], [4.732, 7.782, 12.53]], "Si": [[9.092, 9.423, 5.792], [5.68, 11.266, 0.041], [5.799, 8.966, 0.515], [4.514, 7.827, 8.006], [12.914, 0.185, 4.718], [11.766, 8.944, 7.996], [13.316, 4.479, 12.467], [13.631, 5.957, 0.638], [5.627, 11.068, 6.367], [8.595, 1.446, 10.111], [11.404, 13.096, 11.754], [4.962, 11.19, 8.679]]}}, "run_times": ["melt and quench on a learned NEP in LAMMPS, and an anneal on PET-MAD-S 1.6, 6 runs (100 atoms): 1,305 to 1,998 s each on 4 vCPUs (AMD EPYC).", "r²SCAN+rVV10 relaxation in VASP, 6 runs (100 atoms): 368 to 633 s each on 16 vCPUs (Intel Xeon).", "r²SCAN response to a field in VASP, 4 runs (100 atoms): 1,349 to 2,569 s each on 16 vCPUs (AMD EPYC, Intel Xeon).", "r²SCAN+rVV10 force constants in VASP, 4 runs (100 atoms): 333 to 615 s each on 16 vCPUs (AMD EPYC, Intel Xeon).", "r²SCAN+rVV10 elastic constants in VASP, 6 runs (100 atoms): 548 to 1,090 s each on 16 vCPUs (AMD EPYC, Intel Xeon).", "HSE06 levels in VASP, 4 runs (100 atoms): 112 to 177 s each on 16 vCPUs (AMD EPYC, Intel Xeon).", "r²SCAN optical spectrum in VASP, 4 runs (100 atoms): 319 to 616 s each on 16 vCPUs (AMD EPYC, Intel Xeon)."]}